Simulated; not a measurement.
{"formula": "RbSn2VF8", "space_group": "P-1", "property": "Mössbauer parameters", "of": {"nucleus": "119Sn"}, "method": {"name": "r²SCAN+rVV10", "program": "dft", "known_error": "In our tests its isomer shifts missed 27 measured ones by 0.12 mm/s on average, and its splittings were typically a quarter off, and too large for tin(II)."}, "notes": ["The parameters are for atoms at rest. Velocities are for the γ ray of 23.87 keV. They are calculated without the U, on the structure and in the magnetic order that r²SCAN+U+rVV10 gave. The splitting has the sign of eQVzz, for the excited level's tabulated quadrupole moment Q of −132 mb (Stone, IAEA, INDC(NDS)-0833, 2021).", "The hyperfine field rests on the calculated magnetic order, leaves out its orbital and dipolar parts, and isn't given as a value. At Sb in Pd₂MnSb it was 15% too large (Phys. Rev. C 13, OSTI 7362589).", "The isomer shift is against CaSnO₃ or SnO₂, from the density at the nucleus by a straight line that is fitted to the measured shifts of 27 sites. How well it ranks similar crystals hasn't been tested.", "Spin–orbit coupling is left out, which can move the gradients at and beside Sn. In our tests it moved some heavy elements' by next to nothing, and Bi's in Bi₂Se₃ by over half.", "The gradients are those of the magnetic state, whose order, uneven filling of the orbitals or slight distortion can give a site a gradient or an asymmetry that the structure's symmetry forbids.", "The remaining notes are on the crystal's structure and ground state.", "In our tests on five chlorides and bromides, the gap in r²SCAN with a U was up to 1.5 eV too narrow. We have tested no fluoride, whose gap may be several eV too narrow.", "r²SCAN+U+rVV10 can choose the wrong magnetic order, or give one to a crystal that really has none."], "caution": "The crystal's structure or ground state is in some doubt; see the notes after the results.", "values": {"sites": {"Sn": {"isomer_shift_mm_per_s": 3.55, "quadrupole_splitting_mm_per_s": 1.5, "Vzz_1e21_V_per_m2": -18.0, "asymmetry": 0.22, "Vzz_axis": "at 52° to its shortest bond (to F)", "contact_hyperfine_field_T": null}}}, "structure": {"cell": {"a": 4.946, "b": 6.323, "c": 7.343, "alpha": 108.37, "beta": 116.89, "gamma": 83.24}, "sites": [["Rb", "1a", 0, 0, 0], ["Sn", "2i", 0.5194, 0.5506, 0.2558], ["V", "1b", 0, 0, 0.5], ["F", "2i", 0.0527, 0.2495, 0.4243], ["F", "2i", 0.3621, 0.1409, 0.772], ["F", "2i", 0.2425, 0.8299, 0.3665], ["F", "2i", 0.2092, 0.5581, -0.0674]], "relaxed_in": "r²SCAN+U+rVV10 (U = 1 eV on V)", "starting_structure": "a calculated one from the Alexandria database"}, "ground_state": {"method": "r²SCAN+U+rVV10", "program": "dft", "energy_above_hull_meV_per_atom": 21, "magnetic_order": "ferromagnetic", "kind_of_order_is_decided_in_this_method": false}, "notes_on_the_results": {"notes": ["At Sn the calculation gives a contact hyperfine field of −3.8 T, counted as positive along the crystal's net spin moment.", "By Löwdin's projections, Sn's valence shell holds 1.75 s and 1.13 p electrons, of which the p orbital along the axis of Vzz holds 0.51 electrons, and the two across it 0.31 each on average. These counts move charge from anions to cations, so they compare only between sites with like neighbours, and to about 0.03 electron. In our tests such counts followed large changes of a gradient, but not always those of about 10%. In a few test crystals an s electron was worth about +3.6 mm/s of shift, and a p electron −0.4.", "The remaining notes are on the crystal's structure and ground state.", "The crystal's relaxation moved far from the starting structure.", "The crystal's strongest bonds, judged by their lengths, formed layers before its relaxation, and now form a three-dimensional network.", "The magnetic order is undecided, since the lowest states are too close to rank with confidence.", "The gap depends on the order: in r²SCAN+U+rVV10 and on the same k-points, another state, with opposed spins and no net moment, has a gap that is 0.06 eV wider.", "The electrons with a U may settle in several states, and this is the lowest that a search found in this cell."]}, "run_times": {"this_property": ["r²SCAN+rVV10 single point, 3 runs (12 atoms, spin-polarised): from 13 s (45 k-points) to 24 s (200 k-points) on 16 vCPUs (AMD EPYC), summing to 61 s.", "r²SCAN+rVV10 single point with electric field gradients (12 atoms, 200 k-points, spin-polarised): 22 s on 16 vCPUs (AMD EPYC).", "Together these used 22 vCPU-minutes."]}}